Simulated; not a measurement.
{"formula": "CsLu2Cu3Se5", "space_group": "Cmcm", "property": "relaxed structure and formation energy", "method": {"name": "r²SCAN", "program": "dft", "known_error": "On compounds other than oxides and halides in our tests, it missed measured formation enthalpies by 0.06 eV per atom and volumes by 1.6% on average. Its competing phases and elements may have used any of our builds. Put on one zero, their energies agreed within 0.13 meV per atom in nine of ten, but about one magnetic run in fifty ended in another state."}, "notes": ["A learned potential took the relaxation's first steps, and DFT finished it. No distortion of lower symmetry was looked for, except any that an order of spins or orbitals brings, so the crystal may be unstable against one.", "The hull is built from a list of measured and predicted phases of these elements, in the same method. Most of those were relaxed by a learned potential and then loosely by DFT, which in a few left the potential's cell as it was.", "In our tests the cohesive energies of 22 transition metals missed by 0.4 eV per atom on average, and a compound carries its elements' errors in proportion.", "A label such as Cu1 counts that element's sites, in the structure's order.", "Our list of phases has no other structure of this formula, so none was compared.", "r²SCAN puts Cu's and Ag's filled d levels too high, so such a compound's gap is typically 0.6 to 1.1 eV too narrow, and can close."], "structure": {"cell": {"a": 4.068, "b": 14.576, "c": 17.123}, "sites": [["Cs", "4c", 0, 0.0608, 0.25], ["Lu", "8f", 0, 0.1936, 0.5922], ["Cu", "4c", 0, 0.3447, 0.25], ["Cu", "8f", 0, 0.4195, 0.5328], ["Se", "4c", 0, 0.762, 0.25], ["Se", "8f", 0, 0.1694, 0.0686], ["Se", "8f", 0, 0.4357, 0.1124]], "relaxed_in": "r²SCAN", "before_relaxation": {"source": "a measured one from the Crystallography Open Database", "space_group": "Cmcm", "cell": {"a": 4.076, "b": 14.649, "c": 17.072}, "sites": [["Cs", "4c", 0, 0.061, 0.25], ["Lu", "8f", 0, 0.1928, 0.5925], ["Cu", "4c", 0, 0.3456, 0.25], ["Cu", "8f", 0, 0.4186, 0.5354], ["Se", "4c", 0, 0.7608, 0.25], ["Se", "8f", 0, 0.1721, 0.0696], ["Se", "8f", 0, 0.4359, 0.1123]]}}, "values": {"formation_energy_eV_per_atom": -1.259, "energy_above_hull_meV_per_atom": 14, "cohesive_energy_eV_per_atom": 4.32, "band_gap_eV": 1.53, "gap_is_direct": false, "least_direct_gap_eV": 1.64, "density_g_per_cm3": 6.99, "volume_Å3_per_atom": 23.07, "magnetic_order": "none", "dimensions_of_bonding": 3, "is_polar": false, "nearest_neighbours_Å": {"Cu–Se": 2.36, "Lu–Se": 2.78, "Cs–Se": 3.49}, "neighbours": {"Cs": "8 Se (2 at 3.49, 2 at 3.57 and 4 at 3.61 Å) [1 more Se at 4.36 Å]", "Lu": "6 Se (2 at 2.78, 2 at 2.79 and 2 at 2.88 Å) [LuSe₆ octahedron, angles 87 to 93°]", "Cu1": "4 Se (2 at 2.36 and 2 at 2.70 Å, the nearest two 119° apart) [CuSe₄ tetrahedron, uneven bonds, angles 104 to 121°]", "Cu2": "4 Se (2 at 2.49, 1 at 2.50 and 1 at 2.51 Å) and 1 Cu at 2.60 Å [CuSe₄ tetrahedron, angles 107 to 117°]", "Se1": "2 Cu at 2.36 Å (119° apart), 2 Lu at 2.78 Å and 2 Cs at 3.57 Å", "Se2": "2 Cu at 2.49 Å (110° apart), 3 Lu (1 at 2.78 and 2 at 2.88 Å) and 1 Cs at 3.49 Å", "Se3": "3 Cu (1 at 2.50, 1 at 2.51 and 1 at 2.70 Å), 2 Lu at 2.79 Å and 2 Cs at 3.61 Å"}, "shortest_distances_of_other_pairs_Å": {"Lu–Cu": 3.38, "Cs–Cu": 3.75}, "lowest_mixture_of_other_formulas": [{"formula": "CsLu3Se5", "space_group": "Pnma", "share_of_atoms": 0.545, "formation_energy_eV_per_atom": -2.067, "structure_is_by_analogy": true}, {"formula": "CsCu3Se3", "space_group": "Pm-3n", "share_of_atoms": 0.212, "formation_energy_eV_per_atom": -0.549, "structure_is_from": "Alexandria"}, {"formula": "Cu3Se2", "space_group": "P-42_1m", "share_of_atoms": 0.151, "formation_energy_eV_per_atom": -0.191, "structure_is_from": "the Materials Project"}, {"formula": "Cu", "share_of_atoms": 0.091}], "energy_above_that_mixture_meV_per_atom": 14}, "measured": ["Measured at an unlisted temperature: a = 4.076 Å, b = 14.649 Å and c = 17.072 Å (Strobel and Schleid, Zeitschrift für anorganische und allgemeine Chemie 630, 706, 2004; COD 1535228). The relaxed volume is 0.4% smaller. In the measured cell, the relaxed fractional coordinates put every atom within 0.05 Å of its measured place.", "Measured: volume 23.17 Å³/atom (diffraction)."], "notes_on_the_results": {"notes": ["Through its 6 Se, Lu shares edges with 4 Lu and 5 Cu, and corners with 1 Lu (Lu–Se–Lu 153°) and 4 Cu. Through its 4 Se, Cu1 shares edges with 4 Lu, and corners with 6 Cu (Cu–Se–Cu 119 to 152°). Through its 4 Se, Cu2 shares edges with 3 Lu and 1 Cu, and corners with 4 Lu and 4 Cu (Cu–Se–Cu 110 to 152°). That count leaves out Cs.", "The formation energy is relative to bcc Cs, hcp Lu (ferromagnetic in r²SCAN, unlike the real metal; the moments lower that metal by about 25 meV per Lu atom), fcc Cu and trigonal Se.", "The relaxed crystal is itself among the listed phases, one from the Materials Project, and the Materials Project or the COD lists a sample in its space group.", "No moments survive from a start with parallel spins.", "The band gap is indirect, from Γ to the zone-boundary point k = (0, 1, 0). The least direct gap lies at the zone-boundary point k = (0, 1, 0). Here k is in the reciprocal axes of the conventional cell."]}, "run_times": {"relaxation_and_ground_state": ["r²SCAN single point, 2 runs (22 atoms): 60 s (96 k-points) and 72 s (20 k-points, spin-polarised) on 4 vCPUs (Intel Xeon).", "r²SCAN relaxation (22 atoms, 20 k-points, 6 steps): 72 s on 4 vCPUs (Intel Xeon Platinum 8488C).", "r²SCAN single point with band energies, 2 runs (22 atoms, 20 k-points): 30 s (bands at 11 k-points) and 84 s (bands at 60 k-points) on 4 vCPUs (Intel Xeon).", "Together these used 21 vCPU-minutes."]}}